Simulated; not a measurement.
{"film": "amorphous In–Ga–Zn oxide (In:Ga:Zn = 1:2:1)", "defect": "one added H", "series": "Added H atoms in amorphous In–Ga–Zn oxide (In:Ga:Zn = 1:2:1), from site to site", "method": "Plane-wave PAW DFT in our DFT code, at the one k-point (¼, ¼, ¼) and at the film's own fixed lattice. r²SCAN found the structures, with the middle of a smooth cutoff at 330 eV in the searches and then at 540 eV. HSE06, DD-PBE0 and HISS are single points at those structures, at 510 eV. DD-PBE0 has 1/ε∞ = 0.287 of exact exchange, by the film's calculated ε∞, and HISS is a double range-separated hybrid. An even number of electrons was relaxed without spin, and then tested for a lower magnetic state in r²SCAN, but in the hybrids only at saddles with a narrow gap. \"HSE06, relaxed\" is no single point, but has each structure converged again in HSE06. At each charge DFT relaxed starting structures about the site, and for a full shell that stayed there a learned potential proposed more. The lowest form at the site was taken, which needn't be the lowest in the cell. Where hops were searched, it then settled, step by step, into any lower minimum that it reaches with its electrons kept, either over less than 0.2 eV or, if that minimum is no hop away, by a way no higher than its lowest hop. Values are for the settled form unless they say otherwise. H was searched throughout one sphere, of radius 3.5 Å about an O, so its forms lie at different places. At +1 it's a hydroxyl. At −1 it was searched as H⁻ on metal, and separately as a hydroxyl beside two electrons that metals trap within 4.2 Å of the H, and a level takes the lower of those in each method unless it says otherwise. That second search mostly began by drawing two metals together as the O between them made way. It had no learned potential, hops or settling, so how fast its form arises is unknown, and charge 0 wasn't started from it. A hop moves an O or H by over 1.5 Å to another site, or changes what an H is bonded to. It keeps any trapped electrons at every minimum and saddle on its way, and in r²SCAN has a barrier back of at least 0.15 eV. Its barrier is r²SCAN's highest saddle over the start, with no zero-point energy or correction for images. Where it has several, those within 0.1 eV of that one were tested too, and some lower ones, as where its prefactor is large. Its rate adds the waiting time over any of them that lengthens the wait by a quarter or more in some method. An untested one may still be the slowest. A rate is along that one way, and counts no time in any minimum but the start. A hop's end may fall further. A single hop may be undone, so these aren't the activation energies of diffusion. Climbing-image nudged elastic bands (NEBs) ran towards the likeliest neighbouring minima. A saddle was sought at each hump, and any that converged was relaxed down both sides, until saddles, or NEBs with no hump, joined the two ends, or a few rounds had run. The lowest hops found are given, with each sort of end in turn. Rates are from harmonic transition-state theory with quantum modes and no thermal expansion, times Skodje and Truhlar's tunnelling factor for a parabolic barrier. A prefactor is one saddle's rate divided by exp(−barrier/kT), so it includes the zero-point energy, which the barrier leaves out. Every method's rate has r²SCAN's prefactor, in which any other mode within 15 cm⁻¹ of zero counts as 15. The modes are the whole cell's, at the lower cutoff. Structures and charges are r²SCAN's. In, Ga and Zn count as bonded to O within 2.65, 2.35 and 2.5 Å, and to H within 2.45, 2.2 and 2.25. A bond to O is broken or made if it passes that by 0.15 Å on both sides. Coordinates are in Å from the O, the vacant site, the H or the middle of two H.", "film's_making": "The film is modelled by 8 cubic, periodic and stoichiometric cells of 171 atoms, with no surface and no hydrogen of their own. A learned potential cooled each from a melt, at 10 K/ps from 1,900 to 700 K, at no pressure. r²SCAN relaxed the cells to zero pressure, though a cube keeps a shear stress of about 1 GPa, and aged them: it put a vacancy (neutral, and +2) or a proton at each O, or a hydride beside each metal atom, relaxed, undid that and relaxed again, and kept any form that was over 0.04 eV lower with no O–O or metal–metal bond. A wider search can still find lower ones. A sputtered or ALD film isn't made so, and its structure may differ.", "known_errors": "At 34 sites r²SCAN's search was repeated with twice the effort and another seed. Of their 50 lowest barriers, 37 stayed within 0.05 eV. The rest moved by a median of 24%, and three several-fold, mostly as the defect began in another form. At the full cutoff and with opposite finite differences, 12 hops' r²SCAN prefactors moved by 0.08 of a decade (root mean square; 20%), but the harmonic approximation itself wasn't tested. Converged again in cells eight times as large, in r²SCAN at the lower cutoff, 61 barriers moved by 0.10 eV (root mean square; 12% of their mean), and most where the defect rearranges the film widely. Nine more had saddles whose filled level lay over r²SCAN's conduction edge or within 0.3 eV of it, and at least four of those ionised. Even with their electrons kept at the defect, the nine fell by 25% on average (17% in HSE06 at those structures), and two by over 75%. At the same structures, 31 r²SCAN barriers differed in VASP by 0.05 eV (root mean square; 6%). Against the RPA at the same structures, 36 barriers of defects with H were on average 12% lower in r²SCAN, and 7 to 8% in HSE06 and DD-PBE0, while HISS's scattered by 12%. For 24 of bare vacancies, the root mean square difference was 5% in HSE06 and DD-PBE0, 10% in r²SCAN and 14% in HISS. ", "lab_check": "We found no measurement of single hops in a film, or of H⁻'s, so only H⁺'s long-range diffusion was tested. For H⁺ in crystalline In₂O₃, HSE06's diffusivity at 450 °C was 6 times the measured one, within our bar of 30 times, but its activation energy was 44% (0.21 eV) too high, which misses our bar of 25%. In amorphous InGaZnO₄, HSE06's diffusivity (a geometric mean of eight cells) was off from four measured ones by a factor of 12 (from the logarithms' root mean square), within the bar of 30, being about 12 times too low at 100 °C and 19 times too high at 400. Its activation energy was 54% (0.44 eV) over the slope through those four, which misses the bar of 25%, and the other methods' were 46 to 68% over. The search was widened after the first comparison, in which HSE06 had a factor of 14 and 61%. The four are from one study, by way of a later paper's figure, of films rich in H whose ratio we took to be 1:1:1, and don't lie on one line: deuterium's slope up to 200 °C is 0.89 eV, and H's from 300 °C is 1.29. In crystalline ZnO, where we set no bar as measured slopes disagree, HSE06's diffusivity at 300 °C was about 85 times two measured ones, which traps may lower. Models of films' anneals and transistors' drift that were built on like calculations have missed their tests against measurements.", "cell": {"atoms": "In18 Ga36 Zn18 O99", "side_Å": 12.88, "film's_density_g/cm³": 5.66}, "site": "cell 2, site 98, an O that was chosen at random, apart from its cell's others", "charges": [{"charge": "+1", "start": {"hydrogen_is": "a hydroxyl", "hydrogen": [{"nearest_O_Å": 1.003, "next_O_Å": 1.57, "between_those_O_Å": 2.51, "nearest_O's_metals": "Ga at 1.85 Å (4 O), In at 2.11 Å (6 O)", "Bader_charge_e": 0.65}]}, "search": "18 relaxations at neighbouring places, 27 NEBs and 16 saddles", "hops": [{"hop": "the proton moves to another O", "saddles_on_the_way": 2, "H_moves_Å": [3.65], "film's_change": {"furthest_move": "O by 1.36 Å", "move_over_0.5_Å": "3 O and 2 Zn", "bonds_broken": "2 In–O and 2 Zn–O", "bonds_made": "3 Zn–O"}, "saddle": {"its_unstable_mode_moves_most": "H", "hydrogen": [{"nearest_O_Å": 1.165, "next_O_Å": 1.25, "between_those_O_Å": 2.41, "nearest_O's_metals": "Ga at 1.89 Å (4 O), In at 2.06 Å (4 O)", "Bader_charge_e": 0.62}], "atoms_within_3.5_Å_of_the_moving_H_xyz": "H 0.00 0.00 0.00; O -0.50 -0.51 0.92; O 0.51 0.36 -1.09; Zn -1.26 0.24 -1.77; In 0.57 -2.24 0.55; Ga -2.30 -1.07 0.88; Zn 1.00 2.24 -1.21; O -2.45 -1.29 -0.96; Ga 0.04 2.06 2.09; O 1.04 2.69 0.66; Zn 1.15 -0.61 -2.76; O -0.69 -1.24 -2.97; O 0.38 0.61 3.25; O -0.17 -3.20 -1.07; O -1.76 2.28 1.80", "imaginary_wavenumber_cm⁻¹": 560}, "end": {"hydrogen_is": "a hydroxyl", "hydrogen": [{"nearest_O_Å": 0.97, "next_O_Å": 2.04, "between_those_O_Å": 2.79, "nearest_O's_metals": "Zn at 1.97 Å (5 O), Zn at 2.00 Å (4 O), Zn at 2.08 Å (5 O)", "Bader_charge_e": 0.6}]}, "end_over_the_start_eV": {"r²SCAN": 0.47, "HSE06": 0.4, "DD-PBE0": 0.39, "HISS": 0.39, "HSE06, relaxed": 0.4}, "barrier_eV": {"r²SCAN": 0.93, "HSE06": 0.81, "DD-PBE0": 0.8, "HISS": 0.8, "HSE06, relaxed": 0.81}, "barrier's_range_across_methods": {"eV": 0.14, "percent_of_their_mean": 17}, "zero-point_change_eV": -0.07, "rates": {"100 °C": {"prefactor_THz": 140.0, "log10_of_the_rate_per_second": {"r²SCAN": 1.5, "HSE06": 3.1, "DD-PBE0": 3.3, "HISS": 3.4, "HSE06, relaxed": 3.2}, "range_in_decades": 1.9, "H's_rate_over_D's": 3.1}, "250 °C": {"prefactor_THz": 69.0, "log10_of_the_rate_per_second": {"r²SCAN": 4.8, "HSE06": 6.0, "DD-PBE0": 6.1, "HISS": 6.2, "HSE06, relaxed": 6.0}, "range_in_decades": 1.3, "H's_rate_over_D's": 2.3}, "400 °C": {"prefactor_THz": 48.0, "log10_of_the_rate_per_second": {"r²SCAN": 6.7, "HSE06": 7.6, "DD-PBE0": 7.7, "HISS": 7.7, "HSE06, relaxed": 7.6}, "range_in_decades": 1.0, "H's_rate_over_D's": 1.9}}}, {"hop": "the proton moves to another O", "saddles_on_the_way": 1, "H_moves_Å": [1.63], "film's_change": {"furthest_move": "O by 0.60 Å", "move_over_0.5_Å": "2 O", "bonds_broken": "1 In–O and 1 Ga–O", "bonds_made": "1 Ga–O"}, "saddle": {"its_unstable_mode_moves_most": "H", "hydrogen": [{"nearest_O_Å": 1.207, "next_O_Å": 1.27, "between_those_O_Å": 2.42, "nearest_O's_metals": "Ga at 1.84 Å (5 O), In at 2.11 Å (6 O), In at 2.60 Å (6 O)", "Bader_charge_e": 0.62}], "atoms_within_3.5_Å_of_the_moving_H_xyz": "H 0.00 0.00 0.00; O 1.09 -0.37 0.37; O -0.89 0.30 -0.86; O -0.07 1.87 1.01; In 0.27 -0.91 -2.04; Ga 1.61 1.08 1.37; O -0.19 -2.56 -0.42; O -2.05 -0.68 1.79; In 1.35 -2.31 1.16; Ga -1.69 -2.28 0.73; Ga -2.62 -0.08 -1.31; O 1.07 -0.10 3.00; Ga -0.72 -0.64 3.08; Ga -0.32 3.23 -0.22; O 2.33 -1.19 -2.00; O -2.88 -1.77 -0.66; O -0.41 -2.51 2.33", "imaginary_wavenumber_cm⁻¹": 1084}, "end": {"hydrogen_is": "a hydroxyl", "hydrogen": [{"nearest_O_Å": 0.991, "next_O_Å": 1.93, "between_those_O_Å": 2.8, "nearest_O's_metals": "Ga at 1.88 Å (5 O), In at 2.14 Å (6 O)", "Bader_charge_e": 0.61}]}, "end_over_the_start_eV": {"r²SCAN": 1.03, "HSE06": 0.98, "DD-PBE0": 0.97, "HISS": 0.99, "HSE06, relaxed": 0.98}, "barrier_eV": {"r²SCAN": 1.19, "HSE06": 1.19, "DD-PBE0": 1.2, "HISS": 1.27, "HSE06, relaxed": 1.19}, "barrier's_range_across_methods": {"eV": 0.08, "percent_of_their_mean": 7}, "zero-point_change_eV": -0.1, "rates": {"100 °C": {"prefactor_THz": 170.0, "log10_of_the_rate_per_second": {"r²SCAN": -1.9, "HSE06": -1.8, "DD-PBE0": -2.0, "HISS": -2.9, "HSE06, relaxed": -1.8}, "range_in_decades": 1.1, "H's_rate_over_D's": 3.5}, "250 °C": {"prefactor_THz": 64.0, "log10_of_the_rate_per_second": {"r²SCAN": 2.3, "HSE06": 2.3, "DD-PBE0": 2.2, "HISS": 1.6, "HSE06, relaxed": 2.3}, "range_in_decades": 0.8, "H's_rate_over_D's": 2.5}, "400 °C": {"prefactor_THz": 39.0, "log10_of_the_rate_per_second": {"r²SCAN": 4.6, "HSE06": 4.7, "DD-PBE0": 4.6, "HISS": 4.1, "HSE06, relaxed": 4.7}, "range_in_decades": 0.6, "H's_rate_over_D's": 2.1}}}, {"hop": "the proton moves to another O", "saddles_on_the_way": 2, "H_moves_Å": [1.42], "film's_change": {"furthest_move": "O by 1.67 Å", "move_over_0.5_Å": "4 O, 1 Zn, 1 Ga and 2 In", "bonds_broken": "1 In–O and 2 Zn–O", "bonds_made": "1 Ga–O and 3 Zn–O"}, "saddle": {"its_unstable_mode_moves_most": "H", "hydrogen": [{"nearest_O_Å": 1.236, "next_O_Å": 1.26, "between_those_O_Å": 2.48, "nearest_O's_metals": "Ga at 1.90 Å (4 O), Ga at 2.00 Å (5 O), In at 2.42 Å (6 O)", "Bader_charge_e": 0.61}], "atoms_within_3.5_Å_of_the_moving_H_xyz": "H 0.00 0.00 0.00; O 0.20 1.18 0.30; O 0.10 -1.21 -0.35; Ga 2.02 1.04 0.81; O -1.12 0.90 -1.98; In 0.33 -0.62 -2.44; O -2.05 -0.73 1.44; Ga -1.53 -2.20 0.38; Ga -0.40 2.61 -0.96; In 1.69 -2.02 1.07; O 1.07 -0.39 2.61; Ga -0.74 -0.73 2.73; O 3.03 -0.43 0.77; O -0.29 -2.61 1.84; Ga -2.70 -0.11 -1.89; O -2.64 -1.74 -1.08; In -0.21 2.60 2.22", "imaginary_wavenumber_cm⁻¹": 1089}, "end": {"hydrogen_is": "a hydroxyl", "hydrogen": [{"nearest_O_Å": 0.997, "next_O_Å": 1.82, "between_those_O_Å": 2.78, "nearest_O's_metals": "Ga at 2.10 Å (5 O), In at 2.24 Å (5 O), In at 2.34 Å (6 O)", "Bader_charge_e": 0.61}]}, "end_over_the_start_eV": {"r²SCAN": 1.21, "HSE06": 1.22, "DD-PBE0": 1.23, "HISS": 1.28, "HSE06, relaxed": 1.2}, "barrier_eV": {"r²SCAN": 1.45, "HSE06": 1.51, "DD-PBE0": 1.55, "HISS": 1.65, "HSE06, relaxed": 1.49}, "barrier's_range_across_methods": {"eV": 0.2, "percent_of_their_mean": 13}, "zero-point_change_eV": -0.13, "rates": {"100 °C": {"prefactor_THz": 3700.0, "log10_of_the_rate_per_second": {"r²SCAN": -4.0, "HSE06": -4.9, "DD-PBE0": -5.3, "HISS": -6.8, "HSE06, relaxed": -4.5}, "range_in_decades": 2.7, "H's_rate_over_D's": 4.1}, "250 °C": {"prefactor_THz": 1100.0, "log10_of_the_rate_per_second": {"r²SCAN": 1.1, "HSE06": 0.5, "DD-PBE0": 0.2, "HISS": -0.9, "HSE06, relaxed": 0.7}, "range_in_decades": 2.0, "H's_rate_over_D's": 2.7}, "400 °C": {"prefactor_THz": 630.0, "log10_of_the_rate_per_second": {"r²SCAN": 3.9, "HSE06": 3.5, "DD-PBE0": 3.2, "HISS": 2.4, "HSE06, relaxed": 3.7}, "range_in_decades": 1.5, "H's_rate_over_D's": 2.2}}}]}, {"charge": "−1", "start": {"hydrogen_is": "H on metal", "hydrogen": [{"nearest_O_Å": 2.423, "its_metals": "Zn at 1.61 Å (3 O), In at 2.17 Å (5 O)", "Bader_charge_e": -0.46}]}, "search": "22 relaxations at neighbouring places, 15 NEBs and 16 saddles", "ionising": "It can give electrons to the conduction band, as it becomes a hydroxyl. In r²SCAN the lowest such way found has its top 1.41 eV over the start. That is only an upper bound, and has no rate, since the band lies well over its true edge at this k-point.", "hops": [{"hop": "H moves among the metals", "saddles_on_the_way": 1, "H_moves_Å": [1.66], "film's_change": {"furthest_move": "O by 0.94 Å", "move_over_0.5_Å": "4 O, 1 Ga and 1 Zn", "bonds_broken": "2 In–O, 2 Ga–O and 1 Zn–O", "bonds_made": "2 In–O, 1 Ga–O and 3 Zn–O"}, "saddle": {"its_unstable_mode_moves_most": "Ga", "hydrogen": [{"nearest_O_Å": 2.465, "its_metals": "Ga at 1.77 Å (4 O), Zn at 1.77 Å (4 O)", "Bader_charge_e": -0.47}], "moving_O's_metals": "Ga at 1.87 Å (5 O), Zn at 1.95 Å (4 O), Zn at 2.23 Å (4 O)", "atoms_within_3.5_Å_of_the_moving_O_xyz": "O 0.00 0.00 0.00; Ga 1.64 -0.87 0.24; Zn -1.12 -0.55 -1.49; Zn -1.30 -0.96 1.54; Ga 0.24 2.44 -0.78; H -0.44 -2.48 1.23; O 1.04 -2.54 -0.79; O -1.07 2.71 0.48; O 2.85 -0.12 -1.00; O -2.03 -2.15 -0.63; O 2.50 0.45 1.79; O -0.16 1.89 -2.46; O 1.95 2.49 -0.16; O -2.91 0.20 1.28; Zn -2.72 1.67 0.06; O -2.68 0.68 -1.78; O -0.42 -0.31 3.34; Ga -0.60 -3.33 -0.31; O 2.15 -2.13 1.58", "imaginary_wavenumber_cm⁻¹": 92}, "end": {"hydrogen_is": "H on metal", "hydrogen": [{"nearest_O_Å": 2.423, "its_metals": "Zn at 1.75 Å (4 O), Ga at 1.78 Å (4 O)", "Bader_charge_e": -0.46}]}, "end_over_the_start_eV": {"r²SCAN": 0.73, "HSE06": 0.71, "DD-PBE0": 0.74, "HISS": 0.87, "HSE06, relaxed": 0.7}, "barrier_eV": {"r²SCAN": 0.88, "HSE06": 0.88, "DD-PBE0": 0.9, "HISS": 1.02, "HSE06, relaxed": 0.87}, "barrier's_range_across_methods": {"eV": 0.14, "percent_of_their_mean": 16}, "zero-point_change_eV": -0.03, "rates": {"100 °C": {"prefactor_THz": 4.5, "log10_of_the_rate_per_second": {"r²SCAN": 0.8, "HSE06": 0.8, "DD-PBE0": 0.5, "HISS": -1.1, "HSE06, relaxed": 0.9}, "range_in_decades": 1.9, "H's_rate_over_D's": 0.9}, "250 °C": {"prefactor_THz": 4.1, "log10_of_the_rate_per_second": {"r²SCAN": 4.1, "HSE06": 4.2, "DD-PBE0": 4.0, "HISS": 2.8, "HSE06, relaxed": 4.2}, "range_in_decades": 1.4, "H's_rate_over_D's": 1.0}, "400 °C": {"prefactor_THz": 3.9, "log10_of_the_rate_per_second": {"r²SCAN": 6.0, "HSE06": 6.0, "DD-PBE0": 5.9, "HISS": 5.0, "HSE06, relaxed": 6.1}, "range_in_decades": 1.1, "H's_rate_over_D's": 1.0}}}]}], "note_on_the_runs": "A run of rough relaxations has up to four, with the time of all and the steps of the longest.", "run_times": ["rough r²SCAN relaxations of a search, in our DFT code, 11 runs (172 atoms): 150 to 740 s each on 8 vCPUs (AMD EPYC).", "rough r²SCAN bands, with their saddles and descents, in our DFT code, 42 runs (172 atoms): 123 to 1,933 s each on 8 vCPUs (AMD EPYC, Intel Xeon).", "r²SCAN saddle search and single point, in our DFT code, 5 runs (172 atoms): 263 to 382 s each on 8 vCPUs (AMD EPYC).", "single points in HSE06, DD-PBE0, HISS, with the search for lower states, in our DFT code, 8 runs (172 atoms): 38 to 87 s each on one H200.", "HSE06 saddle search and single point, in our DFT code, 4 runs (172 atoms): 29 to 43 s each on one H200.", "r²SCAN relaxation and single point, in our DFT code, 4 runs (172 atoms): 209 to 273 s each on 8 vCPUs (AMD EPYC).", "HSE06 relaxation and single point, in our DFT code, 4 runs (172 atoms): 25 to 37 s each on one H200.", "the whole cell's rough r²SCAN force constants, by finite differences, in our DFT code, 6 runs (172 atoms): 166 to 203 s each on one H200."]}